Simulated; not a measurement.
{"formula": "CaLaIr2Zn", "space_group": "Imm2", "property": "Mössbauer parameters", "of": {"nucleus": "193Ir"}, "method": {"name": "r²SCAN", "program": "dft", "known_error": "These runs use's own PAW data, which differ from the ground state's."}, "notes": ["Spin–orbit coupling is left out, which can move the gradients at and beside Ir. In our tests it moved some heavy elements' by next to nothing, and Bi's in Bi₂Se₃ by over half."], "values": {"sites": {"Ir": {"isomer_shift_mm_per_s": 1.52, "quadrupole_splitting_mm_per_s": -5.85, "Vzz_1e21_V_per_m2": -36.0, "asymmetry": 0.57, "Vzz_axis": "towards a neighbouring Ir"}}}, "structure": {"cell": {"a": 4.188, "b": 5.788, "c": 8.695}, "sites": [["Ca", "2a", 0, 0, 0], ["La", "2a", 0, 0, 0.409], ["Ir", "4d", 0, 0.2722, 0.7037], ["Zn", "2b", 0, 0.5, 0.2128]], "relaxed_in": "r²SCAN", "starting_structure": "a guess, made by putting other elements into another crystal's structure, and relaxing or resizing it with learned potentials"}, "ground_state": {"method": "r²SCAN", "program": "dft", "energy_above_hull_meV_per_atom": 0, "magnetic_order": "none"}, "notes_on_the_results": {"notes": ["The parameters are for atoms at rest. Velocities are for the γ ray of 73 keV. The splitting has the sign of eQVzz, for the ground level's tabulated quadrupole moment Q of +751 mb (Stone, IAEA, INDC(NDS)-0833, 2021).", "By Löwdin's projections in the DFT code, Ir's d orbitals hold 8.26 electrons, and dxy + dx²−y² − (dxz + dyz)/2 − dz² is +0.14, with z along the axis of Vzz. These counts move charge from anions to cations, so they compare only between sites with like neighbours, and to about 0.03 electron. A positive imbalance makes Vzz more positive, but uneven p orbitals, which aren't counted, often outweigh it.", "The isomer shift is against Ir metal, from the density at the nucleus by a straight line that is fitted to the measured shifts of 7 sites. So few sites make the known error itself unsure, and five of them are complex ions, which we calculated in salts of our own choice."]}, "run_times": {"this_property": ["r²SCAN single point with electric field gradients (5 atoms, 4,000 k-points): 3.7 min on 4 vCPUs (Intel Xeon).", "r²SCAN single point with electric field gradients on a coarser k-mesh as a check (5 atoms, 1,944 k-points): 97 s on 4 vCPUs (Intel Xeon).", "r²SCAN single point (5 atoms, 864 k-points): 35 s on 4 vCPUs (AMD EPYC).", "Together these used 24 vCPU-minutes."]}}